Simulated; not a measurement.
{"formula": "LiAuIn2Te4", "space_group": "I-42m", "property": "Bader charges", "method": {"name": "r²SCAN+rVV10, with Bader's analysis of the density", "program": "our DFT code", "known_error": "In our tests on over 100 crystals, our DFT code's and VASP's mean charges of an element differed by 0.01 e in the median, and by about 0.3 e at most, in perchlorates, where our DFT code's match a calculation with all the electrons."}, "notes": ["A Bader charge is not an oxidation state: in a salt it's usually smaller, and in an alloy it also counts how the atoms share the space.", "Our own script averages the atoms' charges, and gives any maximum of the density on a bond between two like atoms of a non-metal or metalloid to those atoms.", "The values leave out spin–orbit coupling.", "The remaining notes are on the crystal's structure and ground state.", "Without spin–orbit coupling, a narrow gap in r²SCAN+rVV10 of a compound of Sb, Te, Hg or Tl can be too wide as well as too narrow.", "With spin–orbit coupling a gap in r²SCAN+rVV10 is usually too narrow, so it needn't be nearer the real one than the gap without."], "structure": {"cell": {"a": 6.331, "c": 12.949}, "sites": [["Li", "2a", 0, 0, 0], ["Au", "2b", 0, 0, 0.5], ["In", "4d", 0, 0.5, 0.25], ["Te", "8i", 0.2476, 0.2476, 0.1186]], "relaxed_in": "r²SCAN+rVV10", "starting_structure": "a calculated one from the Alexandria database"}, "values": {"mean_charges_e": {"Li": 0.87, "Au": -0.24, "In": 0.83, "Te": -0.57}, "mean_basin_volumes_Å3": {"Li": 3.9, "Au": 29.8, "In": 24.7, "Te": 44.1}}, "ground_state": {"method": "r²SCAN+rVV10", "program": "our DFT code", "energy_above_hull_meV_per_atom": 33, "magnetic_order": "none"}, "run_times": {"this_property": ["Our DFT code, r²SCAN+rVV10 single point with Bader charges (8 atoms, 147 k-points): 27 s on 4 vCPUs (Intel Xeon)."]}}